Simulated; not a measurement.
{"formula": "VMoMn4", "space_group": "C2", "property": "magnetic moments under pressure", "method": {"name": "r²SCAN, from cells of slightly less and more volume with the shape and atoms relaxed, at 0 K", "program": "dft", "known_error": "In our tests of r²SCAN on three strongly magnetic metals, the net moment's fall with pressure was within 12% of the measured one in two of them, but three times too small in YFe₂, and in 29 crystals whose d ln m/d ln V was 1 or more, another meta-GGA found no magnetic order in half, and typically differed by a factor of two in the rest."}, "notes": ["r²SCAN can give V, Cr or Mn moments that are too large, or that the real metal lacks, and may then make it far too soft. In one test, on ten metals in which a third or more of the atoms were of those elements and had at least 1 μB, three bulk moduli were 24 to 43% below the measured ones, and the rest within 18%.", "The remaining notes are on the crystal's structure and ground state.", "The crystal's structure is within 0.1 Å of space group I-4.", "r²SCAN can give a metal moments that are too large, or that the real one lacks, and can choose the wrong order."], "structure": {"cell": {"a": 6.806, "b": 6.927, "c": 4.822, "beta": 134.52}, "sites": [["V", "2a", 0, 0, 0], ["Mo", "2b", 0, 0.2488, 0.5], ["Mn", "4c", 0.0227, 0.6214, 0.7643], ["Mn", "4c", 0.2448, 0.8828, 0.7359]], "relaxed_in": "r²SCAN", "starting_structure": "a calculated one from the Alexandria database"}, "values": {"log_moment_slope_with_log_volume": 2.01, "hydrostatic_bulk_modulus_GPa": 95.3}, "ground_state": {"method": "r²SCAN", "program": "dft", "energy_above_hull_meV_per_atom": 211, "magnetic_order": "antiferromagnetic"}, "notes_on_the_results": {"notes": ["With 2% less and more volume (steps of 0.02 in ln V), and the shape and atoms relaxed, in the same magnetic order, the pressure changes by +1.92 and −1.89 GPa, which is a bulk modulus of 95.3 GPa. Each 1% of volume changes a by 0.32%, b by 0.35% and c by 0.33%, and the angles too.", "The integral of the spin density's size, which is 2.37 μB per atom, changes by −4.22% when squeezed and by +3.81% when stretched, so d ln m/d ln V is 2.01.", "The remaining notes are on the crystal's structure and ground state.", "The crystal's relaxation began in space group F-43m with 6 atoms in the primitive cell, and didn't keep that symmetry."]}, "run_times": {"this_property": ["r²SCAN relaxation in a fixed cell, 7 runs (12 atoms, 500 k-points, spin-polarised): from 98 s (1 step) to 4.3 min (5 steps) on 16 vCPUs (Intel Xeon), summing to 19 min."]}}